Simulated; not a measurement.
{"step": "Mo(Cp)* → Mo* + (Cp)*", "abbreviations": {"Cp": "cyclopentadienyl, C5H5"}, "face": "Mo₅Si₃(110)", "about": "Part of a network of reactions for the thermal atomic layer deposition of Mo5Si3 on itself. The slab was cut from the crystal at rev-vdW-DF2's lattice (a = 9.661, c = 4.905 Å), and is 6.8 Å thick, with its lowest 39% of atoms held and Si outermost. In rev-vdW-DF2 it had the lowest surface energy of 18 endings of 3 low-index faces that aren't polar, each in its smallest cell, at chemical potentials midway between those of the film's equilibria with its two neighbouring solids. In rev-vdW-DF2's tests of this slab with Cl, CO and an adatom, a finer k-mesh than the energies' moved an energy of adsorption by up to 0.01 eV (0.7%), a wider cell (where the site was the same) by 0.010 eV (0.5%), and more held layers by 0.11 eV (5.8%), where the percentages are of those energies' mean size.", "method": "Plane-wave PAW DFT in our DFT code. rev-vdW-DF2 made the structures and vibrations, from starts that learned potentials proposed, and r²SCAN+rVV10, optB88-vdW and RPBE are single points on those structures. optB88-vdW is close kin to rev-vdW-DF2, so their agreement shows little, and RPBE has no dispersion, so it binds large fragments too weakly. A star marks what is adsorbed. Each fragment is alone in its cell on a clean face, where a film that grows is crowded and rough. Energies are electronic, with no zero-point energy unless they say so. The slab is Mo30Si24, with its lowest 21 atoms held, in a cell of 1.01 nm² by 22.5 Å, with a dipole correction. Its k-mesh is 2×2 shifted for structures and 3×3 for energies, which are extrapolated from a Gaussian smearing of 0.2 eV. Each energy had a search for lower electronic states. rev-vdW-DF2's also tested for a magnet, and the other methods have spin only where it found one. Wavenumbers are with the slab held still, so by the reduced mass the stretch of a bond to one of its atoms is too low, by up to about half where that atom is much the lighter. Reactants and products are each at their lowest found, and apart, from runs that aren't among those timed here. Atoms count as bonded within 1.22 times the sum of their covalent radii plus 0.1 Å, and hollows of different stacking aren't told apart.", "search": "The learned potential PET-MAD began 32 scans, and refined the lowest, which it also tried at 24 other places. Another learned potential climbed from 32 copies of the lowest tops. DFT tried 2 of the lowest paths, and a lower one may exist. Moves between sites and conformers are taken to be faster than the step. One calculator jumped between all these structures, which is the likely cause of any warning on its trajectory's energy.", "known_errors": ["Against 15 barriers of small molecules on Ru, Rh, Ir and NiAl, derived from measurements (three are those of functionals that match molecular beams, one of them RPBE), the mean absolute error was 0.41 eV (46% of the mean size) in rev-vdW-DF2, 0.50 (55%) in r²SCAN+rVV10, 0.35 (39%) in optB88-vdW and 0.16 (18%) in RPBE. On average rev-vdW-DF2 put the 7 from the gas 0.56 eV (77%) too low, the 5 splittings on the surface 0.29 eV (31%) too low and the 3 recombinations 0.28 eV (22%) too high. In rev-vdW-DF2, 29 differences between them of over 0.2 eV (0.87 on average) were 58% off, and 86% had the right sign. So rev-vdW-DF2 missed our pass mark (0.2 eV and 25%, with differences under 50% off and 85% right in sign). RPBE met it. Trends between faces are barely tested. No measured case had a halogen, a precursor or a large ligand, or was on Mo or a silicide.", "In all 26 whole reactions that were checked against tabulated enthalpies (of metal halides, carbonyls and RuO₄), all four methods put the way from the gaseous precursor to the film too far uphill, by a mean 1.6 to 1.9 eV a molecule (47% to 57% of the mean size). Their spread doesn't show this error, and how it's shared among the steps is unknown.", "A random 162 steps were searched again on PET-MAD alone, about three times as hard and from another seed. In rev-vdW-DF2 its top was over 0.1 eV lower (about 14% of a typical barrier) in 24, and that much higher in 11. Only 10 of the lower ones were converged saddles that lead to the products, and those were at most 0.5 eV lower.", "As a test of the program alone, VASP made r²SCAN+rVV10 single points on the same structures for 1099 steps of smaller fragments without spin. Its barriers differed from our DFT code's by a mean 0.004 eV (0.6% of their mean size), and by at most 0.03."], "outcome": "The top is a saddle that was converged on DFT's forces, with a negative curvature along its mode. DFT relaxations from its two sides gave the structures before and after it. Those could stop at 0.05 eV/Å, so either may be a shelf and no true minimum.", "top_above_the_reactants_eV": {"rev-vdW-DF2": 3.09, "r²SCAN+rVV10": 3.33, "optB88-vdW": 3.0, "RPBE": 3.37, "range": "0.37 eV, 12% of their mean size (0.33 eV without RPBE)"}, "reaction_energy_eV": {"rev-vdW-DF2": 2.59, "r²SCAN+rVV10": 2.72, "optB88-vdW": 2.57, "RPBE": 2.71, "range": "0.15 eV, 6% of their mean size (0.15 eV without RPBE)", "signs": "agree"}, "rates": {"about": "By transition-state theory, at kT/h over the highest in free energy of the top and the two sides, with no tunnelling, diffusion or count of equivalent paths. Where two fragments meet, a constant is per site, and is to be multiplied by both coverages. The adsorbate's atoms vibrate harmonically on a rigid slab, with imaginary modes and those under 50 cm⁻¹ raised to that, which understates the entropy of what is loosely bound.", "°C": [200, 300, 400], "forward": {"rev-vdW-DF2_zero_point_change_to_the_top_eV": -0.07, "rev-vdW-DF2_prefactor_over_the_top_at_300_°C_per_s": "6.8e+11", "log10_rate_constant_per_s": {"rev-vdW-DF2": [-20.3, -14.7, -10.7], "r²SCAN+rVV10": [-22.9, -16.9, -12.6], "optB88-vdW": [-19.4, -14.0, -10.1], "RPBE": [-23.3, -17.2, -12.9], "range": [3.9, 3.2, 2.8], "range_without_RPBE": [3.5, 2.9, 2.5]}}, "backward": {"rev-vdW-DF2_zero_point_change_to_the_top_eV": -0.01, "rev-vdW-DF2_prefactor_over_the_top_at_300_°C_per_s": "2.7e+12", "log10_rate_constant_per_s": {"rev-vdW-DF2": [7.3, 8.2, 8.8], "r²SCAN+rVV10": [6.0, 7.1, 7.9], "optB88-vdW": [7.9, 8.7, 9.3], "RPBE": [5.5, 6.7, 7.5], "range": [2.4, 2.0, 1.8], "range_without_RPBE": [1.9, 1.6, 1.4]}}}, "in_rev-vdW-DF2": {"apart": {"Mo(Cp)*": "Mo to 3 Mo and 3 Si", "Mo*": "Mo to 3 Mo and 3 Si", "(Cp)*": "C to 1 Si (×2); C to 1 Mo"}, "along_the_path": {"before": {"eV_against_the_top_on_the_structures_mesh": -1.36, "parting_Mo1–C10_Å": 2.29, "bonded": "Mo to 3 Mo and 3 Si; C to 1 Mo; C to 1 Si (×2)"}, "top": {"eV_against_the_top_on_the_structures_mesh": 0.0, "parting_Mo1–C10_Å": 3.42, "bonded": "Mo to 2 Mo and 2 Si; C to 1 Mo; C to 1 Si (×2)"}, "after": {"eV_against_the_top_on_the_structures_mesh": -0.03, "parting_Mo1–C10_Å": 3.74, "bonded": "Mo to 2 Mo and 1 Si; C to 1 Mo; C to 1 Si (×2)"}}, "at_the_top": {"bonds_to_the_slab_Å": {"Mo1–Mo(s)": [2.32, 2.49], "Mo1–Si(s)": [2.45, 3.17], "C4–Mo(s)": [2.39], "C6–Si(s)": [1.92], "C8–Si(s)": [1.95]}, "own_bonds_Å": {"C2–C4": 1.47, "C4–C6": 1.54, "C6–C8": 1.55, "C2–C10": 1.36, "C8–C10": 1.5}, "bader_charge_e": -1.31, "bader_charges_e": {"Mo1": 0.14, "C2": -0.06, "C4": -0.22, "C6": -0.61, "C8": -0.56, "C10": -0.09}, "work_function_eV": {"clean": 4.92, "with_it": 4.23}, "d_band_centre_of_the_bonded_atoms_when_clean_eV": -0.32, "largest_move_of_a_slab_atom_Å": 0.19, "wavenumbers_cm-1": "51 104 126 140 195 230 242 318 411 579 636 702 714 768 836 866 887 934 966 988 1008 1062 1067 1135 1201 1237 1302 1489 2881 3002 3027 3066 3098", "structure_Å": "Mo1 0.00 0.00 0.80; C2 2.67 -1.71 2.11; H3 1.75 -2.25 2.34; C4 3.78 -2.31 1.37; H5 3.94 -3.38 1.53; C6 5.00 -1.42 1.71; H7 5.54 -1.75 2.62; C8 4.29 -0.06 1.90; H9 4.87 0.72 2.42; C10 2.96 -0.42 2.47; H11 2.33 0.26 3.04; Si(s) 0.97 -1.48 -0.89; Mo(s) -0.01 1.48 -0.98; Mo(s) -1.71 -0.69 -0.87; Si(s) 2.29 2.07 0.08; Mo(s) 3.63 -2.06 -1.00; Si(s) 6.03 -1.33 0.08; Si(s) 4.06 0.43 0.02"}}, "doubts": ["Some of these results are doubtful; see the notes after them."], "notes_on_the_results": {"doubts": ["On a rigid slab the saddle has no imaginary mode, so its lowest one is left out of the rates."]}, "run_times": ["a search for a fragment's poses with the learned potential PET-MAD (65 atoms): 369 s on 16 vCPUs (Intel Xeon).", "a search for a step's saddles with the learned potential PET-MAD (65 atoms): 2,083 s on 16 vCPUs (Intel Xeon).", "rev-vdW-DF2 search for a saddle and its ends in our DFT code, with the learned potential PET-MAD choosing the steps, 2 runs (65 atoms): 612 to 659 s each on 16 vCPUs (Intel Xeon).", "rev-vdW-DF2 relaxation of a slab in our DFT code (54 atoms): 20 s on 16 vCPUs (AMD EPYC).", "rev-vdW-DF2 single point on a slab in our DFT code, with a search for lower electronic states, 3 runs (54 to 65 atoms): 14 to 239 s each on 16 vCPUs (AMD EPYC, Intel Xeon).", "r²SCAN+rVV10 single point on a slab in our DFT code, with a search for lower electronic states, 2 runs (54 to 65 atoms): 105 to 174 s each on 16 vCPUs (Intel Xeon).", "optB88-vdW single point on a slab in our DFT code, with a search for lower electronic states, 2 runs (54 to 65 atoms): 19 to 28 s each on 16 vCPUs (AMD EPYC).", "RPBE single point on a slab in our DFT code, with a search for lower electronic states, 2 runs (54 to 65 atoms): 16 to 21 s each on 16 vCPUs (AMD EPYC).", "searches for saddles and their ends with a learned potential, and not DFT (65 atoms): 30 s on one shared H100.", "rev-vdW-DF2 force constants of an adsorbate by finite differences in our DFT code, 2 runs (65 atoms): 346 to 715 s each on 16 vCPUs (AMD EPYC, Intel Xeon)."]}